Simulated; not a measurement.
{"formula": "VFe4Ga", "space_group": "Cmmm", "property": "plasma frequency and Fermi velocity", "method": {"name": "r²SCAN", "program": "The DFT code and BoltzTraP2 26.3.1", "known_error": "In our tests on 28 metals, its plasma frequencies missed the measured ones by 13% in the median and were mostly too high, most of all in the magnets Fe and FeSn, at 1.7 and 2.6 times the measured."}, "notes": ["BoltzTraP2 interpolated the bands from 453 irreducible k-points. The sums over the Fermi surface are at 300 K, without spin–orbit coupling. The plasma frequency is Drude's, unscreened. All electrons are taken to have one mean free path λ, which isn't calculated. Correlations that make electrons heavier are left out.", "These are the figures of the magnetic order that is given, and can change much with that order.", "The remaining notes are on the crystal's structure and ground state.", "r²SCAN puts the magnetic metals Cr, Fe and Co too low in energy beside many of their compounds, so one that has been made can seem unstable, most of all where that element is among its competing phases.", "r²SCAN can give a metal moments that are too large, or that the real one lacks, and can choose the wrong order."], "values": {"plasma_frequency_eV": 3.88, "rms_fermi_velocity_1e5_m_per_s": 3.3, "resistivity_times_mean_free_path_1e-16_ohm_m2": 13.0, "lowest_plasma_frequency_eV": 3.4, "highest_plasma_frequency_eV": 4.31, "resistivity_times_mean_free_path_along_best_axis_1e-16_ohm_m2": 11.3, "resistivity_times_mean_free_path_along_worst_axis_1e-16_ohm_m2": 15.8, "spin_polarisation_of_current_percent": 68}, "structure": {"cell": {"a": 4.138, "b": 8.538, "c": 4.184}, "sites": [["V", "2a", 0, 0, 0], ["Fe", "4i", 0, 0.3297, 0], ["Fe", "4j", 0, 0.174, 0.5], ["Ga", "2c", 0.5, 0, 0.5]], "relaxed_in": "r²SCAN", "starting_structure": "a calculated one from the Alexandria database"}, "ground_state": {"method": "r²SCAN", "program": "dft", "energy_above_hull_meV_per_atom": 22, "magnetic_order": "ferrimagnetic"}, "notes_on_the_results": {"notes": ["The plasma frequency is 4.31 eV along c, 3.88 along a and 3.40 along b, with a root mean square of 3.88.", "The resistivity times λ is 11.3 × 10⁻¹⁶ Ω m² along c, 12.8 along a and 15.8 along b, with a harmonic mean of 13.0.", "The mean plasma frequency is 3.55 eV for the majority spin and 1.56 eV for the minority spin, which add in squares. In these sums the two spins have 0.28 and 0.37 states per eV and atom, with root-mean-square velocities of 4.61 and 1.76 × 10⁵ m/s. With one relaxation time, the current's spin polarisation is 68%, in favour of the majority spin."]}, "run_times": {"this_property": ["r²SCAN single point with band energies, 3 runs (6 atoms, 1,152 k-points, spin-polarised): from 5 s (bands at 170 k-points) to 21 s (bands at 453 k-points) on 16 vCPUs, summing to 35 s.", "BoltzTraP2, band interpolation and Boltzmann transport, 2 runs (6 atoms, 9 bands): 8 s (453 irreducible k-points) and 9 s (170 irreducible k-points) on 4 vCPUs (Intel Xeon).", "Together these used 10 vCPU-minutes."]}}